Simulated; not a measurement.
{"formula": "Li2CaNpCl8", "space_group": "P-1", "property": "electric field gradients and quadrupole couplings", "method": {"name": "r²SCAN+U (U = 1 eV on Np)", "program": "dft", "known_error": "In our tests on 74 crystals, none a known magnet or with a U, 83 quadrupole couplings lay typically 10% from the measured ones, but small ones can be far off, and in four salts with nearly degenerate d orbitals Fe's Mössbauer splittings were mostly 1.6 to 3 times too large."}, "notes": ["The gradients are for atoms at rest. Vzz is the tensor's principal value of largest size. A coupling is the size of eQVzz/h, for the isotope's tabulated quadrupole moment Q (Stone, IAEA, INDC(NDS)-0833, 2021). A site's number counts its element's sites in the structure's order.", "Spin–orbit coupling is left out, which can move the gradients at and beside Np. In our tests it moved some heavy elements' by next to nothing, and Bi's in Bi₂Se₃ by over half.", "The gradients are those of the magnetic state, whose order, uneven filling of the orbitals or slight distortion can give a site a gradient or an asymmetry that the structure's symmetry forbids. Where it makes a site's atoms differ, the largest is given. An NQR line leaves out the hyperfine field of that order, which would split it.", "The remaining notes are on the crystal's structure and ground state.", "The ground state's moments on neptunium are the spins alone, without the orbital moments that spin–orbit coupling brings. The real moments on neptunium, and their order, may be quite different, or they may vanish.", "r²SCAN+U can choose the wrong magnetic order, or give one to a crystal that really has none."], "caution": "Some of these results are doubtful; see the notes after them.", "structure": {"cell": {"a": 6.478, "b": 6.612, "c": 8.234, "alpha": 73.76, "beta": 89.72, "gamma": 78.22}, "sites": [["Li", "2i", 0.4534, 0.3637, 0.1743], ["Ca", "1a", 0, 0, 0], ["Np", "1b", 0, 0, 0.5], ["Cl", "2i", 0.1143, 0.2245, 0.6859], ["Cl", "2i", 0.1173, 0.2382, 0.2076], ["Cl", "2i", 0.3703, 0.7504, 0.5526], ["Cl", "2i", 0.3818, 0.7372, 0.0522]], "relaxed_in": "r²SCAN+U (U = 1 eV on Np)", "starting_structure": "a calculated one from the Alexandria database"}, "values": {"sites": {"Li": {"Vzz_1e21_V_per_m2": 0.076, "asymmetry": 0.24, "isotope": "7Li", "quadrupole_coupling_size_MHz": 0.073, "highest_NQR_line_MHz": 0.037}, "Ca": {"Vzz_1e21_V_per_m2": -2.75, "asymmetry": 0.79, "isotope": "43Ca", "quadrupole_coupling_size_MHz": 2.72, "highest_NQR_line_MHz": 0.543}, "Np": {"Vzz_1e21_V_per_m2": null}, "Cl1": {"Vzz_1e21_V_per_m2": -5.07, "asymmetry": 0.9, "Vzz_axis": "at 89° to its shortest bond (to Np)", "isotope": "35Cl", "quadrupole_coupling_size_MHz": 10.0, "highest_NQR_line_MHz": 5.65}, "Cl2": {"Vzz_1e21_V_per_m2": -5.26, "asymmetry": 0.79, "Vzz_axis": "at 67° to its shortest bond (to Li)", "isotope": "35Cl", "quadrupole_coupling_size_MHz": 10.4, "highest_NQR_line_MHz": 5.71}, "Cl3": {"Vzz_1e21_V_per_m2": 5.76, "asymmetry": 0.46, "Vzz_axis": "towards a neighbouring Np", "isotope": "35Cl", "quadrupole_coupling_size_MHz": 11.4, "highest_NQR_line_MHz": 5.89}, "Cl4": {"Vzz_1e21_V_per_m2": 3.06, "asymmetry": 0.78, "Vzz_axis": "at 50° to its shortest bond (to Li)", "isotope": "35Cl", "quadrupole_coupling_size_MHz": 6.05, "highest_NQR_line_MHz": 3.32}}}, "ground_state": {"method": "r²SCAN+U", "program": "dft", "energy_above_hull_meV_per_atom": 24, "magnetic_order": "ferromagnetic", "kind_of_order_is_decided_in_this_method": false}, "notes_on_the_results": {"notes": ["In 10²¹ V/m², Vzz comes out as +19.4 (asymmetry 0.19) at Np. That isn't given as a value, since the f shell may be partly filled, and this calculation can't be relied on for which of its orbitals are filled.", "By Löwdin's projections, Cl1's p orbital along the axis of Vzz holds 1.85 electrons, and the two across it 1.76 each on average; Cl2's p orbital along the axis of Vzz holds 1.88 electrons, and the two across it 1.79 each on average; Cl3's p orbital along the axis of Vzz holds 1.72 electrons, and the two across it 1.85 each on average. These counts move charge from anions to cations, so they compare only between sites with like neighbours, and to about 0.03 electron. In our tests an imbalance of under 0.2 electron followed the gradient poorly.", "Where the asymmetry is near 1, Vzz's sign and axis say little.", "The remaining notes are on the crystal's structure and ground state.", "The magnetic order is undecided, since the lowest states are too close to rank with confidence.", "The electrons with a U may settle in several states, and this is the lowest that a search found in this cell."]}, "run_times": {"this_property": ["r²SCAN+U single point with electric field gradients (12 atoms, 144 k-points, spin-polarised): 71 s on 16 vCPUs (Intel Xeon).", "r²SCAN+U single point (12 atoms, 144 k-points, spin-polarised): 67 s on 16 vCPUs (Intel Xeon).", "Together these used 37 vCPU-minutes."]}}